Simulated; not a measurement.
{"formula": "CaZr4Zn5", "space_group": "P4/mmm", "property": "plasma frequency and Fermi velocity", "method": {"name": "r²SCAN", "program": "The DFT code and BoltzTraP2 26.3.1", "known_error": "In our tests on 28 metals, its plasma frequencies missed the measured ones by 13% in the median and were mostly too high, most of all in the magnets Fe and FeSn, at 1.7 and 2.6 times the measured."}, "notes": ["BoltzTraP2 interpolated the bands from 720 irreducible k-points. The sums over the Fermi surface are at 300 K, without spin–orbit coupling. The plasma frequency is Drude's, unscreened. All electrons are taken to have one mean free path λ, which isn't calculated. Correlations that make electrons heavier are left out."], "values": {"plasma_frequency_eV": 2.24, "rms_fermi_velocity_1e5_m_per_s": 3.94, "resistivity_times_mean_free_path_1e-16_ohm_m2": 40.1, "lowest_plasma_frequency_eV": 1.04, "highest_plasma_frequency_eV": 2.64, "resistivity_times_mean_free_path_along_best_axis_1e-16_ohm_m2": 29.1, "resistivity_times_mean_free_path_along_worst_axis_1e-16_ohm_m2": 160}, "structure": {"cell": {"a": 3.382, "c": 16.864}, "sites": [["Ca", "1a", 0, 0, 0], ["Zr", "2g", 0, 0, 0.2088], ["Zr", "2g", 0, 0, 0.4034], ["Zn", "1d", 0.5, 0.5, 0.5], ["Zn", "2h", 0.5, 0.5, 0.1202], ["Zn", "2h", 0.5, 0.5, 0.3072]], "relaxed_in": "r²SCAN", "starting_structure": "a calculated one from the Alexandria database"}, "ground_state": {"method": "r²SCAN", "program": "dft", "energy_above_hull_meV_per_atom": 23, "magnetic_order": "none"}, "notes_on_the_results": {"notes": ["The plasma frequency is 2.64 eV in the ab plane and 1.04 along c, with a root mean square of 2.24. On their own k-mesh, these sums have 0.24 states per eV and atom at the Fermi level.", "The resistivity times λ is 29.1 × 10⁻¹⁶ Ω m² in the ab plane and 160 along c, with a harmonic mean of 40.1."]}, "run_times": {"this_property": ["r²SCAN single point with band energies (10 atoms, 256 k-points, bands at 56 k-points): 17 s on 4 vCPUs (AMD EPYC).", "r²SCAN single point with band energies, 6 runs (10 atoms, 256 k-points): from 10 s (bands at 128 k-points) to 18 s (bands at 720 k-points) on 16 vCPUs (AMD EPYC), summing to 79 s.", "BoltzTraP2, band interpolation and Boltzmann transport, 4 runs (10 atoms): from 3 s (7 bands, 56 irreducible k-points) to 5 s (8 bands, 720 irreducible k-points) on 4 vCPUs (AMD EPYC), summing to 14 s.", "Together these used 23 vCPU-minutes."]}}